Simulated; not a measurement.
{"material": "amorphous SiO₂/largely crystalline HfO₂ with an oxide layer of 75% Al and 25% Sr", "family": "dipole layers between amorphous silica and largely crystalline hafnia", "design": {"dopant": "Al", "codopant": "Sr", "share": 25}, "added_cations_1e14_per_cm2": {"Al": 5.44, "Sr": 1.81}, "method": "Learned potentials made this structure. NEP89 quenched the two films, and PET-MAD relaxed them, and then, with every mass set to 25 u, melted the middle of the stack at 5000 K, held it at 3200 K for 4.5 ps, cooled it to 1400 K in 9 ps and then to 100 K, and relaxed it. r²SCAN at 500 eV (PAW, Γ point, dipole correction) then relaxed it for up to 12 steps, towards 0.12 eV/Å. Atoms tagged 0 stayed where the potentials put them, and those tagged 2 moved as one body. The undoped stacks' and crystalline oxides' values were calculated beforehand in the DFT code, with the same PAW files. A threshold shift is the vacuum step of a blank, which is the same stack with a layer of HfO₂, less this stack's.", "check_against_measurements": "This method missed its check: for six elements, differences between mean shifts were 0.32 V off, where 0.25 was allowed and predicting no change gives 0.44. That supports a large change's direction, and not its size. The other quantities are unchecked. Measured with Al alone, in other stacks: +40 mV for each 10¹⁴/cm² (Suarez-Segovia et al., IEEE Electron Device Letters), and +0.12 V for 0.56 nm of its oxide (Zheng et al., IEEE Transactions on Electron Devices, 2022). Measured with Sr alone, in other stacks: the most negative of five caps of unknown dose (Kirsch et al., Applied Physics Letters, 2008), whose shifts were 0.25 to 0.6 V in size (Sivasubramani et al., VLSI Symposium 2007).", "limits": "There is no silicon channel, gate metal or fixed charge, and the layer was put at the interface by hand. The potentials have no explicit long-range electrostatics. PET-MAD's energies favour large dipoles more than r²SCAN's do, so it probably exaggerates differences between layers. The slab's free faces can set its gap. The melt's height is fixed by an assumed volume for each oxide, which the added thickness mostly repeats.", "note": "This is one small glass. Its step scatters from glass to glass by 0.6 to 1.2 V, depending on the layer, so only the mean of many is a prediction. A state's shares are as the DFT code divides it among the atoms, and another division would give other shares.", "zero_of_the_shifts": "The blank only adds HfO₂ to HfO₂, which should shift nothing, yet its vacuum step lies 0.26 ± 0.05 V from that of the stack with no layer, for an unknown cause. So the zero of these shifts is unsure by about that much, and those from the blank were mostly more negative than the measured ones. This layer's mean shift is negative from the blank and positive from the stack with no layer, so the calculation doesn't show which way it moves a threshold.", "threshold_shift_of_all_cells_V": {"mean": -0.218, "standard_error": 0.081, "cells": 128, "mean_from_the_stack_with_no_layer": 0.046}, "r2SCAN": {"vacuum_step_hafnia_less_silica_eV": -1.271, "slab_gap_eV": 4.269, "highest_filled_state_shares": {"Si": 0.03, "O": 0.95, "Hf": 0.0, "Sr": 0.01, "Al": 0.01}, "lowest_empty_state_shares": {"Si": 0.0, "O": 0.4, "Hf": 0.59, "Sr": 0.0, "Al": 0.0}, "threshold_shift_V": -0.811, "largest_force_left_eV_per_angstrom": 0.07, "dopants": {"Al": {"effective_coordination_number": 3.86, "oxygen_bond_angstrom": 1.769, "share_of_its_oxygens_on_Si": 0.65, "share_of_its_oxygens_on_Hf": 0.3}, "Sr": {"effective_coordination_number": 5.04, "oxygen_bond_angstrom": 2.556, "share_of_its_oxygens_on_Si": 0.73, "share_of_its_oxygens_on_Hf": 0.27}}, "Si_O_Si_bridges": 41, "oxygens_on_one_Si": 14, "O_O_bonds": 0}, "structure_from_the_learned_potentials": {"cell_angstrom": [10.5, 10.5, 29.0], "elements": "Si Si Si O O Si O Si O O O O O Si O Si O Si O O O Si O O Si O O O O O Si Si Si O Si Si O Si O O O O Si O Si O O O O O Si Si O O O Si Si O O O Si O O Si O O O O O O O O Hf O O O Hf O O O O O O O O O O O Hf Hf O O O O Hf O Hf Hf Hf Hf Hf O O O O Hf O Hf O Hf Hf O O O O Hf O O Hf O Hf Hf Hf O O Hf Hf O Hf Hf O O O O Hf O O O O O O O O O O Sr O O Al O Al Sr O O O O Al Al O Al Al O O", "tags": "1000001001111010101000100000111111001100000110100011111111101111011010001222122122122221111112211121212112121222112111222112211122122121112212211111111111111111111", "positions_angstrom": [[4.064, 8.408, 11.509], [4.351, 6.326, 9.06], [2.448, 8.462, 8.211], [2.838, 4.144, 6.371], [7.627, 9.33, 5.513], [5.653, 1.527, 7.96], [4.787, 1.044, 9.302], [7.677, 0.293, 6.208], [6.146, 0.677, 6.641], [2.729, 5.655, 12.676], [9.885, 8.702, 13.199], [3.951, 7.042, 10.572], [3.033, 8.247, 12.791], [7.079, 5.138, 6.313], [7.958, 9.917, 12.016], [1.261, 4.443, 6.621], [2.593, 4.308, 10.47], [0.442, 7.311, 6.562], [3.592, 9.905, 11.043], [1.574, 8.473, 6.828], [0.241, 3.421, 5.82], [9.214, 2.897, 6.136], [8.337, 4.311, 15.885], [8.537, 1.519, 5.477], [8.112, 7.9, 6.143], [5.745, 7.101, 8.902], [7.882, 7.853, 7.764], [10.353, 6.924, 8.013], [0.32, 3.093, 10.585], [3.184, 4.368, 15.324], [0.091, 7.344, 9.608], [9.56, 9.457, 11.823], [7.58, 5.53, 15.102], [0.351, 5.821, 10.344], [7.291, 6.694, 8.753], [4.309, 4.074, 7.05], [5.619, 8.655, 11.94], [6.629, 9.501, 12.879], [3.362, 9.729, 8.559], [4.557, 2.524, 7.362], [8.149, 4.062, 5.752], [8.451, 0.153, 7.625], [8.473, 1.536, 8.494], [9.755, 8.382, 10.578], [3.379, 0.312, 9.736], [7.405, 5.312, 7.905], [1.453, 8.246, 9.486], [3.285, 7.091, 8.125], [7.002, 2.208, 8.564], [9.685, 7.836, 5.709], [3.174, 6.847, 13.663], [0.363, 1.393, 10.472], [8.04, 6.425, 10.12], [2.121, 6.942, 14.905], [0.089, 0.279, 11.66], [3.126, 3.001, 14.473], [5.542, 1.174, 14.934], [9.402, 1.17, 9.758], [4.413, 0.751, 15.979], [4.376, 4.826, 8.484], [3.289, 4.326, 11.958], [6.297, 4.929, 14.385], [6.922, 1.674, 15.514], [1.085, 4.395, 9.86], [0.984, 4.418, 8.24], [1.904, 1.106, 9.875], [5.769, 0.187, 13.626], [9.368, 2.627, 7.734], [4.72, 6.822, 14.002], [7.318, 6.586, 5.579], [1.026, 5.926, 5.983], [5.529, 4.662, 6.124], [1.547, 9.789, 19.38], [3.929, 6.356, 21.701], [6.416, 1.11, 23.46], [3.929, 9.855, 21.702], [6.743, 2.864, 19.346], [6.458, 6.356, 21.503], [1.211, 6.352, 21.524], [5.366, 2.932, 17.887], [6.415, 4.607, 23.457], [3.616, 1.102, 23.52], [5.35, 1.214, 19.818], [8.856, 8.104, 23.523], [1.17, 4.602, 23.48], [6.416, 8.112, 23.453], [9.185, 2.849, 21.708], [9.724, 1.98, 15.287], [6.812, 9.825, 19.409], [4.203, 8.27, 18.059], [5.352, 8.15, 19.879], [0.06, 4.434, 19.669], [4.51, 8.351, 16.101], [6.458, 9.863, 21.499], [2.468, 6.353, 23.103], [8.164, 9.981, 17.83], [1.298, 6.305, 19.328], [9.483, 4.411, 17.778], [10.303, 1.101, 22.003], [9.312, 1.052, 18.313], [7.709, 9.854, 23.088], [2.873, 9.89, 17.74], [1.212, 9.854, 21.522], [8.268, 2.725, 17.966], [0.539, 4.464, 16.108], [2.467, 2.852, 23.103], [7.625, 3.095, 13.221], [10.3, 4.601, 22.006], [2.476, 5.917, 17.571], [7.708, 6.354, 23.09], [2.467, 9.853, 23.104], [9.185, 9.852, 21.706], [0.1, 8.136, 19.816], [2.616, 4.608, 19.74], [6.46, 2.852, 21.5], [1.536, 2.787, 19.423], [5.079, 6.326, 18.03], [7.873, 1.082, 19.773], [7.708, 2.85, 23.089], [3.616, 8.103, 23.519], [5.047, 4.606, 21.984], [4.002, 4.538, 18.274], [6.548, 6.364, 19.415], [1.213, 2.847, 21.521], [3.931, 2.854, 21.704], [9.432, 8.317, 17.867], [4.14, 1.136, 18.095], [2.579, 7.949, 19.35], [5.046, 8.107, 21.982], [5.048, 1.105, 21.983], [0.278, 2.558, 17.73], [1.172, 8.104, 23.48], [8.854, 4.6, 23.521], [9.54, 8.211, 15.947], [10.301, 8.103, 22.005], [7.818, 4.899, 18.956], [0.102, 1.116, 19.893], [7.804, 7.914, 19.139], [1.172, 1.105, 23.48], [8.858, 1.1, 23.522], [2.649, 1.047, 19.618], [9.186, 6.353, 21.711], [3.615, 4.605, 23.518], [5.406, 9.92, 18.062], [2.658, 3.146, 12.913], [2.464, 9.68, 15.285], [4.762, 2.532, 14.222], [0.218, 9.944, 17.87], [5.751, 7.584, 15.161], [7.034, 6.728, 16.046], [1.946, 5.51, 15.932], [8.757, 5.034, 11.797], [4.895, 4.136, 11.959], [7.088, 8.536, 14.154], [8.626, 6.208, 14.01], [2.079, 1.971, 15.166], [5.941, 3.67, 13.295], [8.87, 7.943, 14.398], [2.884, 2.847, 17.864], [8.202, 2.687, 14.9], [0.642, 2.689, 15.934], [10.215, 6.354, 17.963], [5.363, 4.553, 19.889]]}, "structure_after_r2SCAN": {"cell_angstrom": [10.5, 10.5, 29.0], "elements": "Si Si Si O O Si O Si O O O O O Si O Si O Si O O O Si O O Si O O O O O Si Si Si O Si Si O Si O O O O Si O Si O O O O O Si Si O O O Si Si O O O Si O O Si O O O O O O O O Hf O O O Hf O O O O O O O O O O O Hf Hf O O O O Hf O Hf Hf Hf Hf Hf O O O O Hf O Hf O Hf Hf O O O O Hf O O Hf O Hf Hf Hf O O Hf Hf O Hf Hf O O O O Hf O O O O O O O O O O Sr O O Al O Al Sr O O O O Al Al O Al Al O O", "tags": "1000001001111010101000100000111111001100000110100011111111101111011010001222122122122221111112211121212112121222112111222112211122122121112212211111111111111111111", "positions_angstrom": [[4.154, 8.306, 11.453], [4.351, 6.326, 9.06], [2.448, 8.462, 8.211], [2.838, 4.144, 6.371], [7.627, 9.33, 5.513], [5.653, 1.527, 7.96], [4.809, 1.024, 9.312], [7.677, 0.293, 6.208], [6.146, 0.677, 6.641], [2.839, 5.412, 12.557], [10.006, 8.506, 13.038], [3.933, 6.937, 10.559], [3.224, 8.064, 12.793], [7.079, 5.138, 6.313], [8.066, 9.803, 11.89], [1.261, 4.443, 6.621], [2.675, 4.182, 10.352], [0.442, 7.311, 6.562], [3.649, 9.814, 11.042], [1.574, 8.473, 6.828], [0.241, 3.421, 5.82], [9.214, 2.897, 6.136], [8.61, 3.967, 15.643], [8.537, 1.519, 5.477], [8.112, 7.9, 6.143], [5.745, 7.101, 8.902], [7.882, 7.853, 7.764], [10.353, 6.924, 8.013], [0.363, 3.066, 10.574], [3.445, 3.969, 15.056], [0.144, 7.296, 9.587], [9.653, 9.36, 11.733], [7.782, 5.17, 14.914], [0.431, 5.783, 10.329], [7.291, 6.694, 8.753], [4.309, 4.074, 7.05], [5.75, 8.462, 11.704], [6.779, 9.226, 12.685], [3.362, 9.729, 8.559], [4.557, 2.524, 7.362], [8.149, 4.062, 5.752], [8.451, 0.153, 7.625], [8.473, 1.536, 8.494], [9.766, 8.36, 10.445], [3.415, 0.274, 9.762], [7.405, 5.312, 7.905], [1.499, 8.208, 9.502], [3.285, 7.091, 8.125], [7.002, 2.208, 8.564], [9.685, 7.836, 5.709], [3.399, 6.576, 13.519], [0.399, 1.359, 10.464], [8.053, 6.399, 10.105], [2.403, 6.598, 14.802], [0.138, 0.21, 11.61], [3.344, 2.621, 14.194], [5.751, 0.856, 14.707], [9.424, 1.184, 9.75], [4.667, 0.399, 15.771], [4.376, 4.826, 8.484], [3.43, 4.116, 11.805], [6.42, 4.523, 14.382], [7.159, 1.354, 15.211], [1.151, 4.355, 9.842], [0.984, 4.418, 8.24], [1.95, 1.074, 9.896], [5.882, -0.162, 13.445], [9.368, 2.627, 7.734], [4.976, 6.478, 13.674], [7.318, 6.586, 5.579], [1.026, 5.926, 5.983], [5.529, 4.662, 6.124], [1.923, 9.317, 19.096], [4.371, 5.861, 21.404], [6.858, 0.615, 23.164], [4.371, 9.361, 21.406], [7.145, 2.393, 19.05], [6.9, 5.862, 21.207], [1.653, 5.857, 21.228], [5.753, 2.45, 17.622], [6.857, 4.112, 23.161], [4.059, 0.607, 23.224], [5.782, 0.707, 19.533], [9.298, 7.609, 23.227], [1.613, 4.108, 23.184], [6.858, 7.618, 23.157], [9.628, 2.354, 21.412], [9.958, 1.659, 14.89], [7.2, 9.351, 19.103], [4.576, 7.8, 17.786], [5.758, 7.674, 19.579], [0.457, 3.936, 19.359], [4.751, 7.931, 15.82], [6.9, 9.368, 21.203], [2.91, 5.858, 22.807], [8.551, 9.506, 17.537], [1.687, 5.824, 19.048], [9.85, 3.952, 17.496], [10.745, 0.606, 21.707], [9.695, 0.572, 18.027], [8.151, 9.359, 22.792], [3.258, 9.432, 17.515], [1.655, 9.359, 21.226], [8.652, 2.249, 17.664], [0.827, 4.033, 15.806], [2.91, 2.357, 22.807], [7.777, 2.872, 12.966], [10.742, 4.106, 21.71], [2.818, 5.409, 17.325], [8.151, 5.859, 22.794], [2.91, 9.358, 22.808], [9.627, 9.357, 21.41], [0.499, 7.667, 19.522], [3.018, 4.114, 19.473], [6.902, 2.357, 21.204], [1.923, 2.306, 19.115], [5.431, 5.85, 17.745], [8.281, 0.602, 19.478], [8.15, 2.355, 22.793], [4.058, 7.608, 23.223], [5.489, 4.111, 21.688], [4.38, 4.056, 17.996], [6.925, 5.885, 19.116], [1.655, 2.352, 21.225], [4.373, 2.36, 21.408], [9.811, 7.836, 17.582], [4.518, 0.665, 17.864], [2.967, 7.464, 19.061], [5.488, 7.612, 21.686], [5.49, 0.611, 21.687], [0.648, 2.062, 17.389], [1.614, 7.61, 23.184], [9.297, 4.105, 23.225], [9.836, 7.697, 15.668], [10.744, 7.609, 21.709], [8.201, 4.424, 18.667], [0.512, 0.62, 19.585], [8.192, 7.426, 18.833], [1.614, 0.61, 23.184], [9.3, 0.605, 23.226], [3.045, 0.581, 19.364], [9.628, 5.858, 21.415], [4.057, 4.11, 23.222], [5.799, 9.442, 17.745], [2.831, 2.847, 12.659], [2.678, 9.336, 15.139], [4.959, 2.166, 13.943], [0.614, 9.458, 17.543], [5.996, 7.211, 14.87], [7.295, 6.43, 15.809], [2.227, 5.091, 15.703], [8.805, 4.769, 11.544], [5.039, 3.955, 11.811], [7.277, 8.2, 13.889], [8.736, 5.858, 13.742], [2.326, 1.551, 14.852], [6.092, 3.412, 13.117], [9.042, 7.584, 14.159], [3.262, 2.369, 17.581], [8.425, 2.38, 14.604], [0.888, 2.268, 15.592], [10.595, 5.881, 17.693], [5.771, 4.073, 19.594]]}, "run_times": ["melt and quench of 2 cells with the learned potential PET-MAD, 64 runs (163 atoms): 3,071 to 5,896 s each on 4 vCPUs (AMD EPYC, Intel Xeon).", "r²SCAN relaxation, 128 runs (163 atoms): 116 to 960 s each on 16 vCPUs (AMD EPYC, Intel Xeon).", "HSE06 single point, 4 runs (163 atoms): 497 to 855 s each on 16 vCPUs (AMD EPYC, Intel Xeon)."]}